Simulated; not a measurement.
{"formula": "MnB2O4", "space_group": "P2_1/c", "property": "band gap and magnetic moments under pressure", "method": {"name": "r²SCAN+U (U = 1.7 eV on Mn), from cells of slightly less and more volume with the shape and atoms relaxed, at 0 K", "program": "dft", "known_error": "In our tests of r²SCAN on nine mostly stiff crystals without moments, the gap's dE/d ln V was on average 1.0 eV from the measured one and its dE/dP 7 meV per GPa, though a soft crystal's error per GPa can be many times that, and those tests say nothing of a magnet's slopes."}, "notes": ["The remaining notes are on the crystal's structure and ground state.", "In our tests on oxides of divalent Mn or Ni, the gap in r²SCAN with a U was mostly too narrow, by up to 1.8 eV.", "r²SCAN+U can choose the wrong magnetic order, or give one to a crystal that really has none."], "caution": "Some of these results are doubtful; see the notes after them.", "structure": {"cell": {"a": 7.121, "b": 7.468, "c": 8.79, "beta": 94.13}, "sites": [["Mn", "4e", 0.0003, 0.2141, 0.3754], ["Mn", "4e", 0.4705, 0.7425, 0.6426], ["B", "4e", 0.1824, 0.0679, 0.1378], ["B", "4e", 0.2055, 0.5637, 0.3684], ["B", "4e", 0.302, 0.1005, 0.6199], ["B", "4e", 0.3119, 0.5977, 0.8838], ["O", "4e", 0.0097, 0.5044, 0.3289], ["O", "4e", 0.1685, 0.2481, 0.5813], ["O", "4e", 0.2217, 0.7481, 0.3067], ["O", "4e", 0.2315, 0.559, 0.0316], ["O", "4e", 0.2603, 0.5587, 0.5309], ["O", "4e", 0.297, 0.0618, 0.2858], ["O", "4e", 0.3226, 0.0575, 0.7835], ["O", "4e", 0.4891, 0.1568, 0.5791]], "relaxed_in": "r²SCAN+U (U = 1.7 eV on Mn)", "starting_structure": "a calculated one from the Materials Project"}, "values": {"gap_slope_with_pressure_meV_per_GPa": 2.8, "gap_slope_with_log_volume_eV": -0.47, "least_direct_gap_slope_with_log_volume_eV": -0.45, "log_moment_slope_with_log_volume": 0.05, "hydrostatic_bulk_modulus_GPa": 169}, "ground_state": {"method": "r²SCAN+U", "program": "dft", "energy_above_hull_meV_per_atom": 20, "band_gap_eV": 4.91, "magnetic_order": "antiferromagnetic"}, "notes_on_the_results": {"notes": ["With 2% less and more volume (steps of 0.02 in ln V), and the shape and atoms relaxed, in the same magnetic order, the pressure changes by +3.60 and −3.16 GPa, which is a bulk modulus of 169 GPa. Each 1% of volume changes a by 0.55%, b by 0.31% and c by 0.14%, and the angles too.", "The r²SCAN+U gap changes by +11 meV when squeezed and by −8 meV when stretched, so dE/d ln V is −0.47 eV and dE/dP is 2.8 meV per GPa.", "The least direct gap changes by +11 meV when squeezed and by −7 meV when stretched, so its dE/d ln V is −0.45 eV and its dE/dP is 2.7 meV per GPa.", "The integral of the spin density's size, which is 0.71 μB per atom, changes by −0.10% when squeezed and by +0.09% when stretched, so d ln m/d ln V is 0.05.", "A slope of under 1 eV in the volume is within the method's error, so even its sign is unsure."]}, "run_times": {"this_property": ["r²SCAN+U relaxation in a fixed cell, 9 runs (56 atoms, 90 k-points, spin-polarised): from 2.1 min (4 steps) to 3.1 min (5 steps) on 16 vCPUs (AMD EPYC), summing to 23 min.", "r²SCAN+U single point with band energies, 3 runs (56 atoms, 90 k-points, bands at 49 k-points, spin-polarised): 77 to 80 s each on 16 vCPUs (AMD EPYC), summing to 4.0 min.", "Together these used 7.2 vCPU-hours."]}}